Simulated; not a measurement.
{"formula": "Ca3Ga2N4", "space_group": "C2/c", "property": "Seebeck coefficient against doping and temperature", "of": {"carriers": "holes"}, "method": {"name": "Boltzmann equation at a constant relaxation time, on r²SCAN's bands with spin–orbit coupling", "program": "The DFT code and BoltzTraP2 26.3.1"}, "notes": ["BoltzTraP2 interpolated the bands from 203 k-points that symmetry leaves distinct, and misses further points near the edges by about 1 meV.", "Each mass is that of one parabolic band with as many holes and the same conductivity or Seebeck coefficient.", "The values without an axis are for grains of all orientations side by side. In so low a symmetry the axes are the conductivity's principal ones, which are found anew at each doping and temperature.", "While one sign of carrier conducts, the coefficient depends on how the relaxation time changes with energy, and not on its length. The second set of values has scattering in proportion to the density of states, which in doped crystals missed measurements by more, nearly always falling short, and sometimes had the wrong sign.", "Doping only moves the Fermi level in the static crystal's bands, which is crude at 10²¹ per cm³. Phonon drag and polarons are left out, and whether the crystal can be so doped or so heated isn't calculated.", "The remaining notes are on the crystal's structure and ground state.", "The gap in r²SCAN is typically 20 to 30% too narrow, by our tests."], "caution": "Some of these results are doubtful; see the notes after them.", "values": {"net_doping_per_cm3": [1e+18, 1e+19, 1e+20, 1e+21], "seebeck_coefficient_microvolt_per_K": {"300 K": [483, 288, 123, 54], "600 K": [597, 400, 217, 104], "900 K": [680, 482, 292, 144]}, "seebeck_coefficient_with_scattering_by_density_of_states_microvolt_per_K": {"300 K": [415, 223, 66, -8], "600 K": [514, 317, 133, 9], "900 K": [580, 383, 191, 38]}, "seebeck_coefficient_by_axis_microvolt_per_K": {"best conducting": {"300 K": [476, 282, 114, 39], "600 K": [580, 383, 198, 84], "900 K": [656, 458, 268, 123]}, "second": {"300 K": [494, 300, 136, 67], "600 K": [623, 426, 243, 120], "900 K": [707, 510, 318, 159]}, "third": {"300 K": [502, 307, 142, 68], "600 K": [630, 433, 249, 126], "900 K": [716, 518, 327, 168]}}, "conductivity_over_relaxation_time_1e18_per_ohm_m_s": {"300 K": [0.035, 0.34, 3.0, 17], "600 K": [0.026, 0.26, 2.4, 16], "900 K": [0.02, 0.2, 1.9, 15]}, "conductivity_over_relaxation_time_by_axis_1e18_per_ohm_m_s": {"best conducting": {"300 K": [0.072, 0.7, 5.8, 26], "600 K": [0.05, 0.49, 4.4, 24], "900 K": [0.034, 0.34, 3.2, 21]}, "second": {"300 K": [0.018, 0.18, 1.6, 14], "600 K": [0.016, 0.16, 1.5, 13], "900 K": [0.014, 0.14, 1.3, 12]}, "third": {"300 K": [0.015, 0.15, 1.4, 13], "600 K": [0.014, 0.14, 1.4, 12], "900 K": [0.013, 0.13, 1.2, 11]}}, "fermi_level_below_the_valence_band_top_eV": {"300 K": [-0.08, -0.02, 0.07, 0.25], "600 K": [-0.23, -0.11, 0.02, 0.22], "900 K": [-0.41, -0.23, -0.05, 0.18]}, "conductivity_mass_in_electron_masses": {"300 K": [0.81, 0.82, 0.95, 1.6], "600 K": [1.1, 1.1, 1.2, 1.7], "900 K": [1.4, 1.4, 1.5, 1.9]}, "seebeck_mass_in_electron_masses": {"300 K": [0.92, 0.93, 1.0, 1.8], "600 K": [1.1, 1.1, 1.2, 1.9], "900 K": [1.4, 1.4, 1.5, 1.9]}, "highest_power_factor_over_relaxation_time_1e10_W_per_m_K2_s": {"300 K": 5.0, "600 K": 18, "900 K": 30}, "doping_at_that_power_factor_per_cm3": {"300 K": 1e+21, "600 K": 1e+21, "900 K": 1e+21}, "seebeck_coefficient_at_that_power_factor_microvolt_per_K": {"300 K": 54, "600 K": 104, "900 K": 144}, "with_a_coefficient_of_at_least_100_microvolt_per_K": {"highest_power_factor_over_relaxation_time_1e10_W_per_m_K2_s": {"300 K": 4.5}, "doping_at_that_power_factor_per_cm3": {"300 K": 8e+19}, "seebeck_coefficient_at_that_power_factor_microvolt_per_K": {"300 K": 138}}, "gap_of_these_bands_eV": 2.56}, "structure": {"cell": {"a": 10.628, "b": 8.321, "c": 5.553, "beta": 91.19}, "sites": [["Ca", "4e", 0, 0.1016, 0.25], ["Ca", "8f", 0.1163, 0.3647, 0.5449], ["Ga", "8f", 0.203, 0.1192, 0.9054], ["N", "8f", 0.1178, 0.325, 0.0185], ["N", "8f", 0.158, 0.0812, 0.568]], "relaxed_in": "r²SCAN", "starting_structure": "a measured one from the Crystallography Open Database"}, "ground_state": {"method": "r²SCAN", "program": "dft", "energy_above_hull_meV_per_atom": 0, "magnetic_order": "none"}, "notes_on_the_results": {"notes": ["The bands have a gap of 2.56 eV, against a gap of 2.56 eV without spin–orbit coupling.", "Within 0.3 eV of their top, the valence bands have maxima at Γ (one valley), at Γ (one valley, 0.27 eV lower) and at Γ (one valley, 0.28 eV lower).", "The highest power factor is sought among the dopings of 10¹⁷ to 10²¹ per cm³ that give the coefficient the carriers' own sign, and leave the Fermi level within 0.5 eV of the gap. At 300, 600 and 900 K it is still rising at one of those limits. At 300 K its coefficient is under 100 μV/K in size, so the carriers' own conduction of heat would leave a poor thermoelectric."], "on_the_method": {"known_error": "In our only tests with gaps over 1 eV in r²SCAN, on three oxides and TiCoSb, whose gaps reach 2.2 eV, it fell short of all 14 measured coefficients, typically by a third."}}, "run_times": {"this_property": ["r²SCAN+SOC single point with band energies, 3 runs (18 atoms, 36 k-points): from 28 s (bands at 55 k-points) to 36 s (bands at 94 k-points) on 16 vCPUs (AMD EPYC), summing to 98 s.", "BoltzTraP2, band interpolation and Boltzmann transport (18 atoms, 12 bands, 203 irreducible k-points): 6 s on 4 vCPUs (AMD EPYC).", "BoltzTraP2, band interpolation and search for valleys (18 atoms, 12 bands, 203 irreducible k-points): 3 s on 4 vCPUs (AMD EPYC).", "Together these used 27 vCPU-minutes."]}}